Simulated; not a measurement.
{"formula": "CaTiTeO6", "space_group": "P312", "property": "point defect", "of": {"defect": "Te vacancy"}, "method": {"name": "DD-RSH-CAM supercell at one k-point, with the atoms held where r²SCAN left them after a search in PBEsol, and corrected for its size", "program": "VASP 6.6.1, with our DFT code for the band gap and the permittivities, and pydefect 0.10.1 for the correction"}, "notes": ["Charges from +4 to −6 were calculated, in a supercell of 72 atoms whose images lie 10.0 Å apart. There, at one mean-value k-point, away from Γ, VASP relaxed 77 defect structures with PBEsol, and then, with r²SCAN, the best at each charge that the defect held. A relaxation stops, often at its first step in the second functional, once it is predicted to gain under 4 meV more in the first or 8 meV in the second, and that gain is counted. One that runs out of steps may have up to 50 meV left. The size correction (after Kumagai and Oba) uses a static permittivity of 9.3 to 15.8 by axis.", "Each charge's spin was chosen at a k-point that splits degenerate levels, and in PBEsol unless another came close there, so a higher one may be the true one. Only the nearest neighbours are listed, so longer bonds may be left out.", "The remaining notes are on the crystal's structure and ground state.", "In a wide-gap oxide of Ti, V, Nb, Ta, Mo or W, the gap in r²SCAN is typically 0 to 15% below the measured edge of absorption, by our tests."], "caution": "Some of these results are doubtful; see the notes after them.", "structure": {"cell": {"a": 5.16, "c": 5.007}, "sites": [["Ca", "1a", 0, 0, 0], ["Ti", "1d", "1/3", "2/3", 0.5], ["Te", "1f", "2/3", "1/3", 0.5], ["O", "6l", 0.3758, 0.0061, 0.7131]], "relaxed_in": "r²SCAN", "starting_structure": "a calculated one, made by putting other elements into a structure from the Materials Project or the Crystallography Open Database and relaxing it with the learned potential PET-OMat"}, "values": {"host_band_gap_eV": 6.01, "stable_charges": null, "transition_levels": [{"charges": "+4/+3", "above_valence_band_eV": 0.68, "below_conduction_band_eV": 5.33}, {"charges": "+3/-1", "above_valence_band_eV": null, "below_conduction_band_eV": null}, {"charges": "-1/-2", "above_valence_band_eV": 4.14, "below_conduction_band_eV": 1.87}, {"charges": "-2/-4", "above_valence_band_eV": 4.9, "below_conduction_band_eV": 1.1}]}, "ground_state": {"method": "r²SCAN", "program": "our DFT code", "energy_above_hull_meV_per_atom": 0, "magnetic_order": "none"}, "notes_on_the_results": {"notes": ["VASP then ran DD-RSH-CAM on twelve of the defect's structures and on the perfect cell, with the atoms held. Those are the states that were stable in r²SCAN or might become so, and the hybrid hasn't tested any other charge. The valence-band top is the perfect cell's highest level, moved by r²SCAN's step from its k-point to the true top, and the gap of 6.0 eV is DD-RSH-CAM's by our DFT code. These values leave out spin–orbit coupling, which hardly changes the ground state's gap. DD-RSH-CAM's share of exact exchange falls from 100% at short range to 26% at long range, which is the inverse of the crystal's electronic permittivity, and is half way between at 0.3 Å. Where a band edge is made of d levels whose shell isn't full, DD-RSH-CAM's gap can be far too wide: by 1 to 3 eV in the monoxides from MnO to NiO (Liu et al., 2020, J. Phys.: Condens. Matter 32, 015502). In our tests it is 0.7 eV too wide in TiO₂, whose shell is empty, and in LiCoO₂, whose cobalt has no moment, it is 6.5 eV where HSE06 gives 4.2.", "The study in r²SCAN has these doubts. The closed shell at a charge of +2 came out unstable beside a stable open one, from whose structure it wasn't started. So a lower form or spin of it may have been missed, and its energy and levels aren't settled. The closed shell at a charge of 0 came out unstable beside a stable open one, from whose structure it wasn't started. So a lower form or spin of it may have been missed, and its energy and levels aren't settled. That charge may be the lowest in mid-gap, so the energy there isn't settled. The hybrid ran only on its structures, so a level beside a charge of +2 and 0 isn't settled here either.", "As the Fermi level rises through the gap, the defect's charge seems to go from +4 to +3, then −1, then −2, then −4. (+4/+3) lies 0.68 eV above the valence-band top and 5.33 eV below the conduction-band bottom. (+3/−1) isn't settled, and came out 3.05 eV above the valence-band top and 2.96 eV below the conduction-band bottom. It takes more than one electron at once (negative U), and there the charge +2 lies 1.83 eV higher, +1 lies 0.45 eV higher and 0 lies 1.80 eV higher. (−1/−2) lies 4.14 eV above the valence-band top and 1.87 eV below the conduction-band bottom. (−2/−4) lies 4.90 eV above the valence-band top and 1.10 eV below the conduction-band bottom. It takes more than one electron at once (negative U), and there the charge −3 lies 0.49 eV higher.", "Counting from the valence-band top, the study from r²SCAN's energies, in HSE06's gap of 4.3 eV, has (+3/−1) at 1.71 eV; (−1/−2) at 3.01 eV; (−2/−3) at 3.64 eV; (−3/−4) at 3.67 eV. That puts (+3/−1) 2.59 eV, (−1/−2) 1.28 eV, (−2/−3) 0.65 eV and (−3/−4) 0.62 eV below HSE06's conduction-band bottom. Not all of that study's levels are settled.", "At a charge of −4, one O atom nearby moves 1.6 Å, and then has 2 O at 1.45 Å. At a charge of −2, one O atom nearby moves 1.6 Å towards the site, and then has 2 O at 1.44 to 1.47 Å. At a charge of −1, with one unpaired electron and 78% of the atoms' spin on two O, one O atom nearby moves 1.7 Å, and then has 2 O at 1.37 Å. At a charge of +3, with three unpaired electrons and 93% of the atoms' spin on six O, one O atom nearby moves 1.7 Å, and then has 1 O at 1.33 Å, while 2 other O atoms move 1.6 Å, and 6 atoms have between them formed 3 O–O bonds of 1.33 Å. At a charge of +4, with two unpaired electrons and 95% of the atoms' spin on six O, one O atom nearby moves 1.7 Å, and then has 1 O at 1.25 Å, while 2 other O atoms move 1.5 Å, and 6 atoms have between them formed 3 O–O bonds of 1.25 to 1.33 Å.", "At a charge of −3, DD-RSH-CAM leaves a force of 3.4 eV/Å, net of any in the perfect cell, on an atom of a localised state that misses being stable by 0.49 eV, so that state might gain up to some tenths of an eV by relaxing.", "At a charge of −4 at least one starting structure didn't settle, or rearranged the whole cell, and is left out. At a charge of −4 or above, the vacancy's holes can bond the anions around it in many ways. So further starting structures brought those anions together, or moved one towards the empty site. The most promising new structures, if any, were also relaxed in r²SCAN, and count where it finds them clearly lower. A still lower one isn't ruled out.", "In r²SCAN another spin lay about as low at a charge of +3. The hybrid wasn't run with that spin, so such a charge may be more stable than it seems here.", "In the study in r²SCAN, the last hole at a charge of +4 is bound hardly more deeply, if at all, than one that traps itself in the perfect crystal, which gains 0.71 eV with its self-interaction avoided. So it may belong or pass to the host, and that charge may not be stable."], "on_the_method": {"known_error": "This sort of defect wasn't checked systematically, but donors' levels deeper than 0.1 eV were 0.4 eV from measured ones on average, and anion vacancies' 0.2 eV."}}, "run_times": {"this_property": ["Our DFT code, r²SCAN DFPT permittivity and Born charges with their ground state (9 atoms, 96 k-points, further k-points of its own for the field's response): 14 s on 4 vCPUs (AMD EPYC).", "Our DFT code, RPA@r²SCAN dielectric matrix at one q-point with its ground state (9 atoms, 2×2×2 k-mesh, 1,036 empty bands, 150 eV screening cutoff): 10 s on 16 vCPUs (AMD EPYC).", "Our DFT code, DD-RSH-CAM single point (9 atoms, 4×4×4 k-mesh): 18 s on 16 vCPUs (AMD EPYC).", "Our DFT code, DD-RSH-CAM's screened stand-in single point with band energies (9 atoms, 4×4×4 k-mesh, bands at 2 k-points): 27 s on 16 vCPUs (AMD EPYC).", "Our DFT code, r²SCAN single point (9 atoms, 96 k-points): 6 s on 4 vCPUs (AMD EPYC).", "Our DFT code, HSE06 single point with band energies (9 atoms, 4×4×4 k-mesh, bands at 2 k-points): 20 s on 16 vCPUs (AMD EPYC).", "Our DFT code, r²SCAN single point with band energies (9 atoms, 6×6×6 k-mesh, bands at 4 k-points): 8 s on 4 vCPUs (AMD EPYC).", "Our DFT code, r²SCAN DFPT Γ-point phonons, permittivity and Born charges with their ground state (9 atoms, 96 k-points, further k-points of its own for the field's response): 18 s on 16 vCPUs (AMD EPYC).", "pydefect, finite-size charge corrections, 99 runs: 2 to 4 s each on 4 vCPUs, summing to 3.8 min.", "Its runs, timed or not, include those on the perfect crystal, and the semilocal search for the defect's structures."]}}